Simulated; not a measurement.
{"series": "Fe between the atoms in SnO2, at each charge, as a scatterer of heat", "what_changes": "the charge", "about": "These values are gathered from the members' own records, and the series may have further members that aren't given here. A pair of members is compared in the methods that have both. The methods disagree on it if two put it in opposite orders, each by more than any stated margin, and it's otherwise too close to tell if one is within that margin. Signs are counted likewise. A percentage is null where the mean size is within the margin. Agreement between methods doesn't show that they're right.", "quantities": [{"quantity": "the thermal resistivity that 1e20 defects per cm³ add at 300 K, in m K/kW", "methods_and_checks": ["Each value is from VASP's force constants in that method, our T-matrix for one defect, and phono3py's Boltzmann equation, with our own sum over the three lowest branches. HSE06 and PBEsol take part of their force constants from r²SCAN, so the three aren't independent. Scattering by free carriers is left out, and for dopants that give them the measured added resistivity is typically four times r²SCAN's. For other impurities r²SCAN's is typically off by a factor of 1.6, either way. Both missed our pass mark of 1.5. Defects nearly always lower the conductivity, so the tally of signs says little here."], "members": [{"member": "a charge of +3", "note": "It's rough in PBEsol, for a reason that its own record gives.", "r²SCAN": 16.7, "HSE06": 16.5, "PBEsol": 19.2}, {"member": "a charge of +2", "r²SCAN": 11.1, "HSE06": 10.7, "PBEsol": 13.8}], "agreement": {"all methods": {"on_each_member's_sign": {"agree": 2, "disagree": 0}, "on_each_pair's_order": {"agree": 1, "disagree": 0}}, "HSE06 against r²SCAN": {"on_each_member's_sign": {"agree": 2, "disagree": 0}, "on_each_pair's_order": {"agree": 1, "disagree": 0}, "mean_difference": -0.3, "mean_absolute_difference_as_percent_of_the_mean_size": 2.2, "mean_absolute_difference_in_changes_between_members_as_percent_of_their_mean_size": 3.6}, "PBEsol against r²SCAN": {"on_each_member's_sign": {"agree": 2, "disagree": 0}, "on_each_pair's_order": {"agree": 1, "disagree": 0}, "mean_difference": 2.6, "mean_absolute_difference_as_percent_of_the_mean_size": 18.7, "mean_absolute_difference_in_changes_between_members_as_percent_of_their_mean_size": 3.6}}}, {"quantity": "the fall in the conductivity, as a mean over directions, at 300 K with 1e20 defects per cm³, in per cent", "methods_and_checks": ["Each value is from VASP's force constants in that method, our T-matrix for one defect, and phono3py's Boltzmann equation, with our own sum over the three lowest branches. HSE06 and PBEsol take part of their force constants from r²SCAN, so the three aren't independent. Scattering by free carriers is left out, and for dopants that give them the measured added resistivity is typically four times r²SCAN's. For other impurities r²SCAN's is typically off by a factor of 1.6, either way. Both missed our pass mark of 1.5. Defects nearly always lower the conductivity, so the tally of signs says little here."], "members": [{"member": "a charge of +3", "note": "It's rough in PBEsol, for a reason that its own record gives.", "r²SCAN": 44.2, "HSE06": 44.1, "PBEsol": 42.5}, {"member": "a charge of +2", "r²SCAN": 34.5, "HSE06": 34.0, "PBEsol": 34.8}], "agreement": {"margin": 1.0, "all methods": {"on_each_member's_sign": {"agree": 2, "disagree": 0}, "on_each_pair's_order": {"agree": 1, "disagree": 0}}, "HSE06 against r²SCAN": {"on_each_member's_sign": {"agree": 2, "disagree": 0}, "on_each_pair's_order": {"agree": 1, "disagree": 0}, "mean_difference": -0.3, "mean_absolute_difference_as_percent_of_the_mean_size": 0.8, "mean_absolute_difference_in_changes_between_members_as_percent_of_their_mean_size": 4.1}, "PBEsol against r²SCAN": {"on_each_member's_sign": {"agree": 2, "disagree": 0}, "on_each_pair's_order": {"agree": 1, "disagree": 0}, "mean_difference": -0.7, "mean_absolute_difference_as_percent_of_the_mean_size": 2.5, "mean_absolute_difference_in_changes_between_members_as_percent_of_their_mean_size": 20.6}}}]}